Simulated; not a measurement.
{"formula": "Y4Al2O9", "space_group": "P2_1/c", "property": "point defect", "of": {"defect": "interstitial H"}, "method": {"name": "r²SCAN supercell at one k-point, searched from several starting structures in PBEsol, corrected for its size, and set against HSE06's band edges", "program": "VASP 6.6.1, with our DFT code for the band edges and the permittivity, and pydefect 0.10.1 for the correction", "known_error": "Hydrogen's levels were 0.07 eV from measured ones on average in eight semiconductors, though in wide gaps it came out deep where a shallow state is also seen; formation energies were 0.5 eV off for Schottky and Frenkel pairs, nearly all in halides, and a like calculation of neutral oxygen vacancies was 0.8 eV off."}, "notes": ["Charges from +1 to −1 were calculated, in a supercell of 120 atoms whose images lie 11.2 Å apart. There, at one mean-value k-point, away from Γ, VASP relaxed eleven defect structures with PBEsol, and then, with r²SCAN, the best at each charge that the defect held. A relaxation stops, often at its first step in the second functional, once it is predicted to gain under 4 meV more in the first or 8 meV in the second, and that gain is counted. One that runs out of steps may have up to 50 meV left. The size correction (after Kumagai and Oba) uses a static permittivity of 12.4 to 14.3 by axis.", "Only its likeliest places were calculated, so a lower one may have been missed. Only the nearest neighbours are listed, so longer bonds may be left out. HSE06 often makes so wide a gap too narrow, by a few tenths of an eV or, in the widest, by over 2 eV, so levels may lie further from one edge or both than is given, and one just inside the true gap may be missed. The edges' error also passes into the formation energies of charged states, and of those with a shallow or localised carrier.", "The remaining notes are on the crystal's structure and ground state.", "The gap in r²SCAN is typically 20 to 30% too narrow, by our tests."], "caution": "Some of these results are doubtful; see the notes after them.", "values": {"host_band_gap_eV": 6.13, "stable_charges": [1, -1], "transition_levels": [{"charges": "+1/-1", "above_valence_band_eV": 3.91, "below_conduction_band_eV": 2.22}], "formation_energy_with_fermi_level_at_valence_band_top_eV": {"+1": -2.36, "-1": 5.45}, "formation_energy_with_fermi_level_in_mid_gap_eV": 0.7, "growth_for_these_energies": {"favours_the_defect": "most", "chemical_potentials_from_elements_at_0_K_eV": {"H": -0.71}, "in_equilibrium_with": ["H₂ gas at 1000 K and 1 bar"]}}, "structure": {"cell": {"a": 7.347, "b": 10.415, "c": 11.135, "beta": 108.35}, "sites": [["Y", "4e", 0.0852, 0.117, 0.4117], ["Y", "4e", 0.2321, 0.6118, 0.7131], ["Y", "4e", 0.2764, 0.0941, 0.8051], ["Y", "4e", 0.4092, 0.6326, 0.0587], ["Al", "4e", 0.0883, 0.6801, 0.3842], ["Al", "4e", 0.4551, 0.1748, 0.1243], ["O", "4e", 0.0258, 0.5244, 0.3293], ["O", "4e", 0.0332, 0.2286, 0.7477], ["O", "4e", 0.1134, 0.7366, 0.5366], ["O", "4e", 0.1891, 0.0033, 0.6064], ["O", "4e", 0.3185, 0.7228, 0.3824], ["O", "4e", 0.3218, 0.2366, 0.9779], ["O", "4e", 0.3334, 0.0002, 0.3911], ["O", "4e", 0.4329, 0.0104, 0.1414], ["O", "4e", 0.4759, 0.2418, 0.7659]], "relaxed_in": "r²SCAN", "starting_structure": "a calculated one from the Materials Project"}, "ground_state": {"method": "r²SCAN", "program": "our DFT code", "energy_above_hull_meV_per_atom": 22, "magnetic_order": "none"}, "notes_on_the_results": {"notes": ["Aligned by the mean electrostatic potential, HSE06's valence-band top lies 0.77 eV below r²SCAN's, and its conduction-band bottom 0.21 eV above r²SCAN's, whose gap is 5.14 eV with the supercell's settings. Unless it is said below, a deep level stays put while those edges move, so its depth changes by that edge's shift.", "The level (+1/−1) takes more than one electron at once (negative U), and there the charge 0 lies 1.08 eV higher with its electron self-trapped (and its self-interaction taken out).", "At a charge of +1, it has 1 O at 0.98 Å. At a charge of −1, it has 2 Al at 1.85 to 1.89 Å and 2 Y at 2.56 to 2.64 Å.", "These further numbers aren't settled. The distortion that traps the electron costs 3.38 eV, so that its light would peak at 1.61 eV.", "With the Fermi level at the valence-band top, the formation energy is 2.62 eV at a charge of 0. By these runs that charge is never stable.", "H₂ is taken as no richer than at 1000 K and 1 bar, and all else is at 0 K. Steam and hydrogen's other gaseous compounds are counted only as solids at 0 K, so in a crystal that hydrogen reduces easily the true formation energy is higher. With the Fermi level less than 2.36 eV above the valence-band top, or less than 0.67 eV below the conduction-band bottom, its energy is below zero, so it would form until it had pushed the Fermi level back.", "Another form of this crystal is 2 meV per atom lower, so this one may be unstable to a distortion that this supercell can't hold."]}, "run_times": {"this_property": ["Our DFT code, r²SCAN single point (60 atoms, 12 k-points): 17 s on 16 vCPUs (AMD EPYC).", "Our DFT code, HSE06 single point with band energies (60 atoms, 6 k-points, bands at 1 k-point): 2.3 min on 32 vCPUs (AMD EPYC).", "Our DFT code, r²SCAN single point with band energies (60 atoms, 36 k-points, bands at 4 k-points): 21 s on 16 vCPUs (AMD EPYC).", "Our DFT code, r²SCAN DFPT Γ-point phonons, permittivity and Born charges with their ground state (60 atoms, 12 k-points, further k-points of its own for the field's response): 6.9 min on 16 vCPUs (AMD EPYC).", "pydefect, finite-size charge corrections, 15 runs: 2 to 5 s each on 4 vCPUs, summing to 43 s.", "Its runs, timed or not, include those on the perfect crystal, and any on an element, but not those behind its hull of competing phases."]}}